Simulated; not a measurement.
{"formula": "NaPbIn2I6", "space_group": "R3", "property": "relaxed structure and formation energy", "method": {"name": "r²SCAN+rVV10", "program": "dft"}, "notes": ["A learned potential took the relaxation's first steps, and DFT finished it. No distortion of lower symmetry was looked for, except any that an order of spins or orbitals brings, so the crystal may be unstable against one.", "The values with spin–orbit coupling rest on a further run, with no atom moved. All the others leave it out. In our tests on four compounds of Pb, formation energies lay 0.12 eV per atom below measured enthalpies on average without the coupling, and 0.03 below with it.", "The hull is built from a list of measured and predicted phases of these elements, in the same method. Most of those were relaxed by a learned potential and then loosely by DFT, which in a few left the potential's cell as it was.", "Without spin–orbit coupling, which lowers free atoms of Tl, Pb, Bi and Po, the cohesive energy is too high.", "The states at the Fermi level are averaged over about 0.1 eV.", "A label such as In1 counts that element's sites, in the structure's order.", "The formation energy is relative to bcc Na, fcc Pb, fcc In and solid I₂.", "Our list of phases has no other structure of this formula, so none was compared."], "caution": "Some of these results are doubtful; see the notes after them.", "values": {"formation_energy_eV_per_atom": -0.717, "energy_above_hull_meV_per_atom": 81, "cohesive_energy_eV_per_atom": 2.54, "band_gap_eV": 0.0, "states_at_fermi_level_per_eV_per_atom": 0.33, "unenhanced_sommerfeld_coefficient_mJ_per_K2_per_mol_of_atoms": 0.77, "density_g_per_cm3": 5.0, "volume_Å3_per_atom": 40.53, "magnetic_order": "none", "formation_energy_with_spin_orbit_eV_per_atom": -0.683, "band_gap_with_spin_orbit_eV": 0.0, "states_at_fermi_level_with_spin_orbit_per_eV_per_atom": 0.33, "dimensions_of_bonding": 3, "is_polar": true, "nearest_neighbours_Å": {"In–I": 3.13, "Na–I": 3.18, "Pb–I": 3.2}, "neighbours": {"Na": "6 I (3 at 3.18 and 3 at 3.27 Å) [NaI₆ octahedron, angles 86 to 95°]", "Pb": "6 I (3 at 3.20 and 3 at 3.28 Å) [PbI₆ octahedron, angles 82 to 94°]", "In1": "6 I (3 at 3.13 and 3 at 3.17 Å) [InI₆ octahedron, angles 86 to 92°]", "In2": "6 I (3 at 3.22 and 3 at 3.30 Å) [InI₆ octahedron, angles 85 to 92°]", "I1": "2 In at 3.17 and 3.22 Å, 1 Na at 3.18 Å and 1 Pb at 3.28 Å", "I2": "2 In at 3.13 and 3.30 Å, 1 Pb at 3.20 Å and 1 Na at 3.27 Å"}, "lowest_mixture_of_other_formulas": [{"formula": "In2I3", "space_group": "P2_12_12_1", "share_of_atoms": 0.5, "formation_energy_eV_per_atom": -0.566, "structure_is_by_analogy": true}, {"formula": "PbI2", "space_group": "P6_3mc", "share_of_atoms": 0.3, "formation_energy_eV_per_atom": -0.732, "structure_is_from": "the Materials Project"}, {"formula": "NaI", "space_group": "Fm-3m", "share_of_atoms": 0.2, "formation_energy_eV_per_atom": -1.472, "structure_is_from": "the Materials Project"}], "energy_above_that_mixture_meV_per_atom": 81}, "structure": {"cell": {"a": 7.878, "c": 22.626}, "sites": [["Na", "3a", 0, 0, 0], ["Pb", "3a", 0, 0, 0.5013], ["In", "3a", 0, 0, 0.3207], ["In", "3a", 0, 0, 0.8193], ["I", "9b", 0.0155, 0.6644, 0.0735], ["I", "9b", 0.0026, 0.3442, 0.5774]], "relaxed_in": "r²SCAN+rVV10", "before_relaxation": {"source": "a calculated one from the Alexandria database", "space_group": "R3", "cell": {"a": 8.11, "c": 22.865}, "sites": [["Na", "3a", 0, 0, 0], ["Pb", "3a", 0, 0, 0.4926], ["In", "3a", 0, 0, 0.3079], ["In", "3a", 0, 0, 0.8122], ["I", "9b", 0.0087, 0.6506, 0.0685], ["I", "9b", 0.0267, 0.3549, 0.5672]]}}, "notes_on_the_results": {"notes": ["Through its 6 I, Na shares a face with 1 In, edges with 3 In, and corners with 6 Pb and 3 In. Through its 6 I, Pb shares a face with 1 In, edges with 3 In, and corners with 6 Na and 3 In. Through its 6 I, In1 shares a face with 1 Pb, edges with 3 Na, and corners with 3 Pb and 6 In (In–I–In 134°). Through its 6 I, In2 shares a face with 1 Na, edges with 3 Pb, and corners with 3 Na and 6 In (In–I–In 134°).", "No lower state came from starting with parallel or opposed spins.", "In our runs, under 1% of the halogen-rich crystals that began from a measured structure were metals without moments. So the real crystal may distort, split its valences or take moments, and have a gap, though HSE06 seldom opened one in such a metal's own structure."], "on_the_method": {"known_error": "On compounds with a large volume per atom in our tests, it missed measured formation enthalpies by 0.06 eV per atom and volumes by 1.7% on average. Its competing phases and elements may have used any of our builds. Put on one zero, their energies agreed within 0.13 meV per atom in nine of ten, but about one magnetic run in fifty ended in another state."}}, "run_times": {"relaxation_and_ground_state": ["The learned potential PET-MAD, first guess at the structure, which DFT may not use (10 atoms): 18 s on 4 vCPUs (Intel Xeon).", "r²SCAN+rVV10 single point, 2 runs (10 atoms): 18 s (4×4×4 k-mesh, light settings) and 45 s (25 k-points, spin-polarised) on 4 vCPUs (Intel Xeon).", "r²SCAN+rVV10 single point, 5 runs (spin-polarised, light settings): from 7 s to 42 s (both of those: 20 atoms, 32 k-points) on 16 vCPUs, summing to 80 s.", "r²SCAN+rVV10 relaxation, 2 runs (10 atoms): 19 s (245 k-points, 2 steps) and 43 s (100 k-points, 12 steps) on 16 vCPUs (Intel Xeon).", "r²SCAN+rVV10 single point with band energies (10 atoms, 5×5×5 k-mesh, bands at 112 k-points): 34 s on 16 vCPUs (Intel Xeon).", "r²SCAN+rVV10 single point with density of states (10 atoms, 4×4×4 k-mesh, 8×8×8 k-mesh for the density of states): 16 s on 16 vCPUs (Intel Xeon).", "r²SCAN+rVV10+SOC single point with density of states (10 atoms, 4×4×4 k-mesh, 8×8×8 k-mesh for the density of states): 28 s on 16 vCPUs (AMD EPYC).", "Together these used 64 vCPU-minutes."]}}